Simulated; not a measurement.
{"material": "amorphous Si₀.₇Al₀.₃O₀.₇₄N₀.₇₄ on monolayer MoS₂", "family": "amorphous insulators on monolayer channels", "design": {"channel": "MoS2", "host": "Si", "guest": "Al", "share": 0.3, "nitrogen": 0.5}, "what": "one periodic stack of amorphous Si₀.₇Al₀.₃O₀.₇₄N₀.₇₄ and monolayer MoS₂, with two interfaces", "formula": "Al17Mo12H8N43O43S24Si39", "method": "A stack is periodic, with one perfect trigonal prismatic sheet of 12 formula units between the two faces of a film of the insulator. The film was melted and quenched alone by the learned potential PET-MAD, with every mass set to 25 u, and four hydrogens on each face, which extra anions balance (two H₂O in an oxide). Restraints kept it within 21 Å, the anions apart, and each hydrogen on an anion near its face. That potential, with D3's dispersion, laid the sheet on the film and set the stack's height. Then r²SCAN+rVV10 relaxed its atoms for up to about eight steps at Γ, and r²SCAN at one other k-point lined up the sheet and the film's middle by the potentials at their atoms. The insulator's edges are medians over 6 cells of the glass alone, which PET-MAD quenched and r²SCAN relaxed. They are from PBE0 with 1/ε∞ of exact exchange, in one snapshot of PET-MAD's zero-point and 300 K vibrations. The sheet is cut from the 2H crystal, as r²SCAN+rVV10 relaxes that. Its edges are the free sheet's in HSE06, each moved as spin–orbit coupling moves r²SCAN's. The code is our DFT code, but for the crystal, the spin–orbit shifts and the glass's ε∞, which are VASP's. VASP is version 6.6.1, in our patched build r9 for the channel, and its unpatched build for the permittivity. Stacks and cells of the glass are tested by their structures, with limits of our own, and those that fail are left out of the means. A stack fails if its film flew apart in the melt, if its film is polarised, if it holds a molecule of N₂, or if it partly crystallised. A cell of the glass fails for either of the last two reasons, and also counts as partly crystallised if neighbouring cations' bond-order vectors q₆ overlap by over 0.5 on average. One with a bond between two anions is also run in r²SCAN on 2×2×2 k-points, and fails unless it has a gap of at least 0.5 eV there. Any that fail several tests are counted under only one. The method's own check against measurements was made without these tests. A film counts as polarised if its ions' formal charges, such as −2 for O, add up to a dipole of over 15 e Å, or if its potential varies by over 1 eV with depth. That potential is r²SCAN's at the atoms, less the bulk glass's, averaged over each of six layers 3 Å deep, and without the part that the two surfaces share in the median of this design's films.", "check_against_measurements": {"summary": "This method failed its check, against 20 barriers for holes by photoemission on MoS₂ and WS₂ of one or more layers. A change of insulator was 1.31 eV off (root mean square), where 0.5 was allowed and predicting no change gives 1.28. The values were 1.0 eV off, and the worst, one each of TiO₂ and ZnO, 2.5 eV. Three changes of channel on silica were 0.95 eV off, against 0.57. Six conduction edges by internal photoemission were from 0.4 eV too low to 1.4 eV too high. These figures are from before hydrogen was tethered to the anions in the melt. The channel's gap, which the barrier for electrons subtracts, is unchecked, as are the density, the permittivity and the bonds.", "properties": {}}, "caveats": ["A stack has a gap if r²SCAN gives it over 0.3 eV at its one k-point. The others are averaged in, and the mean is unsound if they are the majority.", "By our own rule, a cell is partly crystallised if its cations' strongest Bragg peak is over half a perfect crystal's. Glassy ones have 0.15 to 0.4 of it, and some lie between.", "The hybrid's gaps of these glasses can miss those of real films by about 2 eV either way. Silica's is 9.9 eV against a measured 8.9 (Afanas'ev and Stesmans, 2000).", "The quick quench leaves defects in some films, such as molecules of water, or silicon with under four anions."], "caution": "Some of these results are doubtful; see the notes after them.", "against_photoemission": "This very pair wasn't compared. In the check's SiO₂ on monolayer MoS₂, the insulator's conduction edge over the channel's valence edge is 1.41 eV above one group's measured value. In the check's SiO₂ on multilayer MoS₂, the insulator's conduction edge over the channel's valence edge is 0.97 eV above one group's measured value. Nitrogen moves the valence edge, and this design may miss by another amount.", "this_stack": {"electron_barrier_ev": 2.546, "hole_barrier_ev": 1.328, "r2scan_gap_at_one_k_point_ev": 1.608}, "mean_of_all_stacks": {"electron_barrier_ev": 2.724, "hole_barrier_ev": 1.15, "percent_with_a_gap": 83.333}, "stacks_in_the_mean": "6 of 16", "partly_crystallised": false, "strongest_bragg_peak_of_the_cations": 0.237, "closest_pair_across_without_hydrogen": {"atoms": "S–Si", "angstrom": 2.33}, "hydrogens_on_no_anion": 0, "oxygens_with_two_or_more_hydrogens": 0, "silicons_with_under_four_anions": 1, "quench_ps": 14.1, "structure_from_learned_potential": {"lattice_angstrom": [[11.0, 0.0, 0.0], [-5.5, 9.526, 0.0], [0.0, 0.0, 27.614]], "sites_fractional": [["Mo", 0.1633, 0.6366, 0.0569], ["S", 0.8312, 0.3047, 1.0], ["S", 0.832, 0.3057, 0.1126], ["Mo", 0.3327, 0.9719, 0.0585], ["S", 0.9986, 0.6379, 0.0001], ["S", 0.9972, 0.6371, 0.1129], ["Mo", 0.1651, 0.138, 0.0571], ["S", 0.8327, 0.8059, 0.0008], ["S", 0.8302, 0.8047, 0.1115], ["Mo", 0.3301, 0.4698, 0.0558], ["S", 0.9994, 0.1386, 1.0], ["S", 0.9968, 0.1383, 0.1129], ["Mo", 0.4977, 0.804, 0.0564], ["S", 0.1639, 0.4715, 0.9999], ["S", 0.1644, 0.4703, 0.1125], ["Mo", 0.4983, 0.3047, 0.0569], ["S", 0.1704, 0.9741, 0.0024], ["S", 0.1641, 0.9717, 0.1141], ["Mo", 0.6623, 0.6354, 0.0554], ["S", 0.3314, 0.3029, 0.0002], ["S", 0.3313, 0.3055, 0.113], ["Mo", 0.8313, 0.9736, 0.056], ["S", 0.4965, 0.637, 0.9996], ["S", 0.496, 0.6349, 0.1112], ["Mo", 0.665, 0.1388, 0.0565], ["S", 0.3295, 0.8044, 0.0013], ["S", 0.3311, 0.8022, 0.1137], ["Mo", 0.8313, 0.4715, 0.0562], ["S", 0.4971, 0.1373, 0.0011], ["S", 0.5005, 0.1404, 0.1138], ["Mo", 0.0006, 0.8049, 0.0565], ["S", 0.6635, 0.4687, 1.0], ["S", 0.6651, 0.473, 0.1125], ["Mo", 0.998, 0.3045, 0.0562], ["S", 0.6636, 0.9719, 1.0], ["S", 0.6651, 0.9726, 0.1124], ["N", 0.9578, 0.5282, 0.8517], ["Si", 0.3155, 0.857, 0.7592], ["N", 0.1946, 0.8603, 0.5169], ["Si", 0.0576, 0.7907, 0.7723], ["N", 0.8428, 0.6807, 0.3945], ["O", 0.0838, 0.7528, 0.4325], ["O", 0.4275, 0.695, 0.7905], ["O", 0.22, 0.4312, 0.4124], ["Si", 0.5874, 0.5962, 0.69], ["N", 0.3607, 0.4392, 0.559], ["N", 0.9978, 0.5969, 0.5754], ["N", 0.459, 0.8334, 0.3386], ["Al", 0.5775, 0.7945, 0.4815], ["Si", 0.1839, 0.2681, 0.4113], ["Al", 0.8505, 0.7778, 0.3369], ["O", 0.4396, 0.6145, 0.4844], ["Si", 0.0106, 0.0944, 0.4603], ["Si", 0.034, 0.3661, 0.5476], ["N", 0.5354, 0.7091, 0.8822], ["O", 0.9637, 0.1049, 0.3137], ["O", 0.6915, 0.9851, 0.2679], ["O", 0.4916, 0.9856, 0.4209], ["O", 0.3049, 0.1454, 0.5441], ["O", 0.42, 0.9888, 0.5755], ["N", 0.5924, 0.1969, 0.8684], ["Al", 0.6401, 0.0708, 0.7735], ["Si", 0.6747, 0.8608, 0.859], ["Si", 0.2713, 0.4147, 0.6914], ["O", 0.088, 0.2468, 0.5519], ["O", 0.7022, 0.4969, 0.8257], ["O", 0.1965, 0.7788, 0.8682], ["N", 0.2238, 0.2918, 0.6469], ["N", 0.2904, 0.6851, 0.4208], ["Al", 0.5901, 0.7622, 0.3485], ["O", 0.4519, 0.3, 0.2953], ["O", 0.7084, 0.7723, 0.8138], ["Si", 0.1351, 0.8719, 0.2648], ["Al", 0.5862, 0.7231, 0.7673], ["N", 0.955, 0.4717, 0.4241], ["O", 0.779, 0.261, 0.2698], ["O", 0.5633, 0.5547, 0.7486], ["N", 0.4405, 0.245, 0.789], ["O", 0.7141, 0.5223, 0.5695], ["O", 0.8765, 0.0496, 0.498], ["O", 0.782, 0.3905, 0.6312], ["O", 0.2788, 0.3656, 0.7451], ["N", 0.7266, 0.1153, 0.3553], ["O", 0.5524, 0.7929, 0.4174], ["Si", 0.4824, 0.8806, 0.5716], ["Si", 0.5153, 0.8538, 0.6846], ["O", 0.2712, 0.0321, 0.4372], ["Si", 0.9273, 0.6127, 0.4309], ["N", 0.1542, 0.6875, 0.7728], ["N", 0.2151, 0.0543, 0.2585], ["Si", 0.87, 0.0762, 0.3625], ["Al", 0.0377, 0.0344, 0.2755], ["Al", 0.4196, 0.3924, 0.7787], ["N", 0.4914, 0.5705, 0.3633], ["O", 0.1843, 0.4983, 0.6989], ["N", 0.7201, 0.5723, 0.6689], ["O", 0.6098, 0.9842, 0.7192], ["Si", 0.8734, 0.8194, 0.9183], ["Al", 0.0573, 0.2153, 0.6156], ["Si", 0.0034, 0.8992, 0.6071], ["Si", 0.9561, 0.4796, 0.6232], ["Si", 0.1665, 0.6312, 0.7087], ["O", 0.2375, 0.8121, 0.2805], ["N", 0.0135, 0.5932, 0.6763], ["N", 0.9978, 0.1608, 0.406], ["Si", 0.1193, 0.8798, 0.8699], ["N", 0.7805, 0.6516, 0.897], ["Si", 0.3823, 0.3958, 0.6166], ["Si", 0.3336, 0.5672, 0.5334], ["Si", 0.1452, 0.8959, 0.4632], ["N", 0.2263, 0.5523, 0.8541], ["O", 0.73, 0.7756, 0.4738], ["Al", 0.4369, 0.3953, 0.3434], ["Si", 0.4004, 0.6172, 0.8434], ["N", 0.9882, 0.7755, 0.8275], ["N", 0.3054, 0.25, 0.3799], ["Si", 0.2782, 0.9926, 0.5594], ["Si", 0.355, 0.1238, 0.39], ["O", 0.5044, 0.3486, 0.6209], ["Al", 0.3934, 0.5879, 0.4155], ["O", 0.9542, 0.8136, 0.6572], ["O", 0.4497, 0.9294, 0.9029], ["O", 0.7109, 0.767, 0.297], ["O", 0.4421, 0.4875, 0.8348], ["N", 0.3411, 0.787, 0.706], ["Si", 0.8411, 0.3779, 0.4721], ["O", 0.901, 0.9472, 0.233], ["Al", 0.8643, 0.8845, 0.5167], ["O", 0.9183, 0.7088, 0.7399], ["Al", 0.1372, 0.5268, 0.4399], ["Si", 0.3316, 0.0737, 0.7978], ["N", 0.6577, 0.9891, 0.8321], ["Si", 0.3815, 0.9157, 0.3119], ["N", 0.4338, 0.5224, 0.6616], ["Al", 0.1708, 0.6865, 0.5417], ["O", 0.5319, 0.2168, 0.3904], ["N", 0.992, 0.9241, 0.4603], ["Si", 0.8366, 0.8125, 0.4251], ["O", 0.0071, 0.8578, 0.3035], ["N", 0.9072, 0.7915, 0.5589], ["N", 0.159, 0.5086, 0.5119], ["Si", 0.9022, 0.6663, 0.6833], ["Si", 0.1319, 0.6303, 0.8372], ["O", 0.8044, 0.9116, 0.8979], ["N", 0.3196, 0.017, 0.3418], ["Si", 0.8596, 0.6104, 0.851], ["O", 0.1691, 0.9463, 0.605], ["Si", 0.67, 0.1087, 0.293], ["N", 0.0182, 0.3693, 0.6104], ["N", 0.4979, 0.0655, 0.2787], ["O", 0.239, 0.0317, 0.8481], ["N", 0.8015, 0.8929, 0.3774], ["N", 0.6257, 0.7791, 0.2045], ["Si", 0.3771, 0.1305, 0.2896], ["Al", 0.6218, 0.3038, 0.8131], ["Al", 0.7481, 0.1165, 0.5044], ["Al", 0.2517, 0.2636, 0.5287], ["O", 0.602, 0.7598, 0.7031], ["O", 0.7109, 0.2478, 0.776], ["O", 0.974, 0.0301, 0.6099], ["Si", 0.4237, 0.8286, 0.3995], ["N", 0.4361, 0.9871, 0.7983], ["N", 0.1771, 0.2178, 0.4696], ["Si", 0.7386, 0.8763, 0.2488], ["N", 0.6098, 0.9321, 0.5264], ["Si", 0.6252, 0.1384, 0.4029], ["Si", 0.6741, 0.4487, 0.6218], ["Al", 0.6221, 0.6011, 0.8598], ["N", 0.3478, 0.7131, 0.5614], ["N", 0.044, 0.8928, 0.9189], ["Si", 0.8703, 0.6179, 0.5458], ["N", 0.2124, 0.9396, 0.7574], ["N", 0.7141, 0.2099, 0.4539], ["O", 0.5413, 0.8794, 0.6277], ["O", 0.0517, 0.7803, 0.2175], ["N", 0.8785, 0.3035, 0.5207], ["Si", 0.5352, 0.0254, 0.8572], ["N", 0.8471, 0.5493, 0.4871], ["H", 0.6181, 0.6875, 0.1945], ["H", 0.7523, 0.2797, 0.2388], ["H", 0.9898, 0.8093, 0.2032], ["H", 0.5306, 0.7719, 0.2033], ["H", 0.1878, 0.4946, 0.8848], ["H", 0.3542, 0.8537, 0.8963], ["H", 0.9125, 0.4226, 0.8549], ["H", 0.5421, 0.2081, 0.8974]]}, "structure_after_r2scan": {"lattice_angstrom": [[11.0, 0.0, 0.0], [-5.5, 9.526, 0.0], [0.0, 0.0, 27.614]], "sites_fractional": [["Mo", 0.173, 0.626, 0.0577], ["S", 0.8398, 0.2936, 0.0004], ["S", 0.8407, 0.2946, 0.1138], ["Mo", 0.3415, 0.9601, 0.0595], ["S", 0.0083, 0.6277, 0.0004], ["S", 0.0065, 0.6264, 0.1138], ["Mo", 0.1733, 0.1254, 0.0579], ["S", 0.8404, 0.7951, 0.0015], ["S", 0.8393, 0.793, 0.1128], ["Mo", 0.3389, 0.4584, 0.0566], ["S", 0.0081, 0.1273, 0.0006], ["S", 0.0059, 0.1268, 0.1141], ["Mo", 0.5073, 0.7927, 0.0576], ["S", 0.1724, 0.46, 0.0004], ["S", 0.1731, 0.4587, 0.1136], ["Mo", 0.5064, 0.2929, 0.058], ["S", 0.1797, 0.9615, 0.0025], ["S", 0.1731, 0.9597, 0.1152], ["Mo", 0.671, 0.6242, 0.0566], ["S", 0.3394, 0.2909, 0.0007], ["S", 0.3394, 0.2934, 0.1142], ["Mo", 0.8397, 0.9625, 0.0572], ["S", 0.5051, 0.6256, 0.0002], ["S", 0.5048, 0.6228, 0.1128], ["Mo", 0.6736, 0.1275, 0.0574], ["S", 0.3399, 0.7932, 0.002], ["S", 0.3406, 0.7909, 0.1151], ["Mo", 0.8402, 0.4608, 0.057], ["S", 0.5054, 0.1258, 0.0018], ["S", 0.5089, 0.1284, 0.1151], ["Mo", 0.0099, 0.7945, 0.0572], ["S", 0.6713, 0.4569, 0.0006], ["S", 0.6739, 0.4608, 0.1138], ["Mo", 0.0064, 0.293, 0.0571], ["S", 0.6718, 0.9608, 0.0007], ["S", 0.6739, 0.9616, 0.1138], ["N", 0.9555, 0.5284, 0.8512], ["Si", 0.3136, 0.8582, 0.7592], ["N", 0.1948, 0.8648, 0.5166], ["Si", 0.0558, 0.7917, 0.7721], ["N", 0.8415, 0.6853, 0.3942], ["O", 0.0823, 0.7562, 0.4327], ["O", 0.4261, 0.6965, 0.7906], ["O", 0.2188, 0.4356, 0.4128], ["Si", 0.586, 0.5988, 0.6895], ["N", 0.3595, 0.443, 0.5586], ["N", 0.9958, 0.6001, 0.5748], ["N", 0.4565, 0.8376, 0.3378], ["Al", 0.5747, 0.7977, 0.481], ["Si", 0.1825, 0.2726, 0.4111], ["Al", 0.8489, 0.7834, 0.3368], ["O", 0.4384, 0.6172, 0.4839], ["Si", 0.0095, 0.0981, 0.4598], ["Si", 0.0322, 0.3699, 0.5471], ["N", 0.5324, 0.7086, 0.8819], ["O", 0.9607, 0.1071, 0.313], ["O", 0.6923, 0.9966, 0.2657], ["O", 0.4895, 0.9897, 0.4201], ["O", 0.3016, 0.148, 0.5456], ["O", 0.4186, 0.9916, 0.576], ["N", 0.5897, 0.1982, 0.8684], ["Al", 0.6393, 0.0719, 0.7738], ["Si", 0.6721, 0.8611, 0.8598], ["Si", 0.2695, 0.4168, 0.691], ["O", 0.0869, 0.2513, 0.5512], ["O", 0.7, 0.4978, 0.8253], ["O", 0.1949, 0.779, 0.8679], ["N", 0.2221, 0.2949, 0.6462], ["N", 0.2899, 0.6895, 0.4207], ["Al", 0.5864, 0.7651, 0.3481], ["O", 0.4484, 0.3042, 0.2946], ["O", 0.7061, 0.7731, 0.8143], ["Si", 0.1319, 0.8754, 0.2635], ["Al", 0.5847, 0.7243, 0.7674], ["N", 0.9532, 0.4753, 0.4237], ["O", 0.7768, 0.2726, 0.2723], ["O", 0.5613, 0.5556, 0.7481], ["N", 0.4389, 0.2458, 0.7885], ["O", 0.7122, 0.5243, 0.5691], ["O", 0.8749, 0.0538, 0.497], ["O", 0.7807, 0.3936, 0.631], ["O", 0.2774, 0.3673, 0.7446], ["N", 0.7244, 0.1192, 0.3549], ["O", 0.5513, 0.7977, 0.4166], ["Si", 0.4817, 0.8842, 0.5714], ["Si", 0.5136, 0.8556, 0.6845], ["O", 0.2701, 0.0352, 0.4366], ["Si", 0.9257, 0.6166, 0.4304], ["N", 0.152, 0.6884, 0.7723], ["N", 0.2113, 0.0577, 0.2578], ["Si", 0.8682, 0.0807, 0.362], ["Al", 0.0341, 0.0377, 0.2742], ["Al", 0.4177, 0.3933, 0.7781], ["N", 0.4899, 0.5746, 0.363], ["O", 0.1807, 0.4986, 0.699], ["N", 0.7187, 0.5753, 0.6683], ["O", 0.6083, 0.9852, 0.7194], ["Si", 0.8722, 0.818, 0.918], ["Al", 0.0555, 0.2187, 0.6148], ["Si", 0.0012, 0.9007, 0.6067], ["Si", 0.9547, 0.4831, 0.6226], ["Si", 0.1643, 0.6325, 0.7081], ["O", 0.236, 0.8175, 0.279], ["N", 0.0121, 0.5963, 0.6758], ["N", 0.9967, 0.1648, 0.4055], ["Si", 0.1178, 0.8803, 0.8698], ["N", 0.7783, 0.6507, 0.8967], ["Si", 0.3809, 0.3986, 0.6163], ["Si", 0.3319, 0.5701, 0.5329], ["Si", 0.1442, 0.9, 0.4631], ["N", 0.2229, 0.5512, 0.853], ["O", 0.7283, 0.7799, 0.4735], ["Al", 0.4361, 0.4001, 0.3431], ["Si", 0.3975, 0.6168, 0.8432], ["N", 0.9865, 0.7757, 0.8275], ["N", 0.304, 0.2546, 0.3794], ["Si", 0.2764, 0.9951, 0.5598], ["Si", 0.3525, 0.1275, 0.3893], ["O", 0.5025, 0.3507, 0.6207], ["Al", 0.3926, 0.5918, 0.4153], ["O", 0.9519, 0.8174, 0.6575], ["O", 0.4491, 0.9322, 0.9036], ["O", 0.7101, 0.7753, 0.297], ["O", 0.4399, 0.4881, 0.8343], ["N", 0.3395, 0.7883, 0.706], ["Si", 0.8391, 0.3815, 0.4716], ["O", 0.8968, 0.9517, 0.2318], ["Al", 0.8613, 0.8888, 0.517], ["O", 0.9164, 0.7106, 0.7398], ["Al", 0.1357, 0.5316, 0.4391], ["Si", 0.3298, 0.0748, 0.7977], ["N", 0.656, 0.9902, 0.833], ["Si", 0.3797, 0.9203, 0.3108], ["N", 0.4322, 0.5254, 0.6612], ["Al", 0.1691, 0.6898, 0.5412], ["O", 0.5295, 0.2207, 0.3897], ["N", 0.9906, 0.9277, 0.4606], ["Si", 0.8351, 0.8166, 0.4251], ["O", 0.0029, 0.8602, 0.302], ["N", 0.9037, 0.794, 0.5587], ["N", 0.1575, 0.5125, 0.5113], ["Si", 0.9006, 0.6692, 0.683], ["Si", 0.1295, 0.6307, 0.8367], ["O", 0.7998, 0.9088, 0.8996], ["N", 0.3172, 0.0213, 0.3409], ["Si", 0.8575, 0.6104, 0.8507], ["O", 0.1666, 0.9452, 0.6054], ["Si", 0.6682, 0.116, 0.2928], ["N", 0.016, 0.3725, 0.6098], ["N", 0.496, 0.0713, 0.2779], ["O", 0.2371, 0.0324, 0.8479], ["N", 0.8013, 0.8979, 0.3774], ["N", 0.6165, 0.7775, 0.2067], ["Si", 0.3737, 0.1345, 0.2885], ["Al", 0.6196, 0.3048, 0.8129], ["Al", 0.7465, 0.1206, 0.5041], ["Al", 0.2507, 0.2668, 0.5282], ["O", 0.6007, 0.7619, 0.7031], ["O", 0.7098, 0.2485, 0.7767], ["O", 0.9732, 0.0328, 0.6084], ["Si", 0.4221, 0.8326, 0.3988], ["N", 0.4342, 0.9877, 0.7987], ["N", 0.1762, 0.2209, 0.4691], ["Si", 0.7353, 0.8828, 0.2487], ["N", 0.6096, 0.9357, 0.5264], ["Si", 0.6228, 0.1428, 0.4025], ["Si", 0.6721, 0.451, 0.6214], ["Al", 0.62, 0.6012, 0.8594], ["N", 0.3471, 0.7172, 0.5606], ["N", 0.0425, 0.8932, 0.9189], ["Si", 0.868, 0.6212, 0.5453], ["N", 0.2106, 0.9407, 0.7575], ["N", 0.7119, 0.2138, 0.4535], ["O", 0.5408, 0.8818, 0.6275], ["O", 0.0476, 0.7834, 0.2163], ["N", 0.877, 0.3071, 0.52], ["Si", 0.5333, 0.0267, 0.8575], ["N", 0.8448, 0.5524, 0.4866], ["H", 0.5892, 0.6753, 0.2055], ["H", 0.7536, 0.2949, 0.2413], ["H", 0.9812, 0.8082, 0.2034], ["H", 0.5317, 0.7882, 0.2006], ["H", 0.1803, 0.4871, 0.8821], ["H", 0.355, 0.8537, 0.8982], ["H", 0.9104, 0.4225, 0.8536], ["H", 0.543, 0.2111, 0.8982]]}, "definitions": "The barrier for holes is the channel's valence edge less the insulator's, and that for electrons is the insulator's conduction edge less the channel's. By our own rule, the glass's valence edge passes over one filled level for every 20 anions, which in oxides usually puts it 0.2 to 0.7 eV under the highest, and with nitrogen can put it further. Its conduction edge passes over up to as many empty levels that are spread over fewer than ten atoms.", "notes_on_the_results": {"caveats": ["The barriers rest on the dipoles of the film's faces, which the potential and the assumed amount of hydrogen set, and the standard errors leave that out. The potential feels no long-range field, and nothing keeps a film unpolarised. So a stack's barriers are for the film's middle, between faces whose own can differ by up to 1 eV in the stacks that count. An insulator that is grown on a sheet may meet it quite differently, and its screening of the sheet's gap isn't included."]}, "run_times": ["r²SCAN and HSE06 on the channel in our DFT code, 2 runs (3 to 12 atoms): 8 to 30 s each on 16 vCPUs (AMD EPYC, Intel Xeon).", "melt, quench and vibrations of the glass with PET-MAD, 6 runs (124 atoms): 2,562 to 3,800 s each on 4 vCPUs (AMD EPYC).", "r²SCAN relaxation of the glass in our DFT code, 6 runs (124 atoms): 82 to 322 s each on 16 vCPUs (AMD EPYC, Intel Xeon).", "levels of the glass in our DFT code, once with HSE06 and twice with dielectric-dependent PBE0, 6 runs (124 atoms): 240 to 288 s each on 16 vCPUs (AMD EPYC).", "melt and quench of the film with PET-MAD, 16 runs (150 atoms): 2,241 to 3,450 s each on 4 vCPUs (AMD EPYC).", "relaxation of the sheet on the film with PET-MAD and D3, 16 runs (186 atoms): 435 to 943 s each on 4 vCPUs (AMD EPYC).", "r²SCAN+rVV10 relaxation of the stack in our DFT code, 16 runs (186 atoms): 49 to 140 s each on 16 vCPUs (AMD EPYC, Intel Xeon)."]}